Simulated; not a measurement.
{"formula": "CsNaVTe3", "space_group": "Cmcm", "property": "relaxed structure and formation energy", "method": {"name": "r²SCAN+rVV10", "program": "dft"}, "notes": ["A learned potential took the relaxation's first steps, and DFT finished it. No distortion of lower symmetry was looked for, except any that an order of spins or orbitals brings, so the crystal may be unstable against one.", "The values with spin–orbit coupling rest on a further run, with no atom moved and the spins started along c. All the others leave it out.", "The hull is built from a list of measured and predicted phases of these elements, in the same method. Most of those were relaxed by a learned potential and then loosely by DFT, which in a few left the potential's cell as it was.", "In our tests the cohesive energies of 22 transition metals missed by 0.4 eV per atom on average, and a compound carries its elements' errors in proportion.", "A label such as Te1 counts that element's sites, in the structure's order.", "The formation energy is relative to bcc Cs, bcc Na, bcc V and trigonal Te.", "Our list of phases has no other structure of this formula, so none was compared.", "Its gap is called direct or indirect in the zone of the magnetic cell, which is twice as large as the crystal's primitive cell and folds its bands.", "Without a U, the gap in r²SCAN+rVV10 of a compound with moments on an open d shell can be several times too narrow.", "r²SCAN+rVV10 can choose the wrong magnetic order, or give one to a crystal that really has none."], "values": {"formation_energy_eV_per_atom": -0.823, "energy_above_hull_meV_per_atom": 71, "cohesive_energy_eV_per_atom": 3.22, "band_gap_eV": 0.45, "gap_is_direct": false, "least_direct_gap_eV": 0.47, "density_g_per_cm3": 4.48, "volume_Å3_per_atom": 36.46, "magnetic_order": "antiferromagnetic", "kind_of_order_is_decided_in_this_method": true, "net_moment_μB_per_formula_unit": 0.0, "formation_energy_with_spin_orbit_eV_per_atom": -0.819, "band_gap_with_spin_orbit_eV": 0.43, "dimensions_of_bonding": 3, "is_polar": false, "nearest_neighbours_Å": {"V–Te": 2.48, "Na–Te": 3.0, "Cs–Te": 3.81}, "neighbours": {"Cs": "8 Te (2 at 3.81, 2 at 4.06 and 4 at 4.25 Å) and 1 V at 4.19 Å [4 more Te at 4.79 Å]", "Na": "5 Te (1 at 3.00 and 4 at 3.09 Å) [NaTe₅ square pyramid]", "V": "5 Te (1 at 2.48 and 4 at 2.71 Å) [VTe₅ square pyramid]", "Te1": "1 V at 2.48 Å, 1 Na at 3.00 Å and 4 Cs (2 at 3.81 and 2 at 4.06 Å)", "Te2": "2 V at 2.71 Å (100° apart), 2 Na at 3.09 Å and 2 Cs at 4.25 Å"}, "lowest_mixture_of_other_formulas": [{"formula": "VTe2", "space_group": "Pa-3", "share_of_atoms": 0.5, "formation_energy_eV_per_atom": -0.547, "structure_is_by_analogy": true}, {"formula": "CsNaTe", "space_group": "P4/nmm", "share_of_atoms": 0.5, "formation_energy_eV_per_atom": -1.241, "structure_is_from": "the Materials Project"}], "energy_above_that_mixture_meV_per_atom": 71}, "structure": {"cell": {"a": 8.063, "b": 14.235, "c": 7.623}, "sites": [["Cs", "4c", 0, 0.2371, 0.25], ["Na", "4c", 0, 0.5579, 0.25], ["V", "4c", 0, 0.9425, 0.25], ["Te", "4c", 0, 0.7684, 0.25], ["Te", "8e", 0.2157, 0, 0]], "relaxed_in": "r²SCAN+rVV10", "before_relaxation": {"source": "a calculated one from the Alexandria database", "space_group": "Cmcm", "cell": {"a": 8.156, "b": 14.908, "c": 7.64}, "sites": [["Cs", "4c", 0, 0.2268, 0.25], ["Na", "4c", 0, 0.5662, 0.25], ["V", "4c", 0, 0.9418, 0.25], ["Te", "4c", 0, 0.774, 0.25], ["Te", "8e", 0.2128, 0, 0]]}}, "notes_on_the_results": {"notes": ["Through its 5 Te, Na shares edges with 2 Na and 2 V, and corners with 5 V. Through its 5 Te, V shares edges with 2 Na and 2 V, and corners with 5 Na. That count leaves out Cs."], "on_the_method": {"known_error": "On compounds with a large volume per atom in our tests, it missed measured formation enthalpies by 0.06 eV per atom and volumes by 1.7% on average. Its competing phases and elements may have used any of our builds. Put on one zero, their energies agreed within 0.13 meV per atom in nine of ten, but about one magnetic run in fifty ended in another state."}}, "run_times": {"relaxation_and_ground_state": ["The learned potential PET-OMat, first guess at the structure, which DFT may not use (12 atoms): 6 s on 4 vCPUs (Intel Xeon).", "r²SCAN+rVV10 single point, 6 runs (12 atoms): from 15 s (48 k-points, light settings) to 32 s (48 k-points, spin-polarised, light settings) on 4 vCPUs (Intel Xeon), summing to 2.5 min.", "r²SCAN+rVV10 single point, 8 runs (spin-polarised): from 9 s (12 atoms, 4×4×4 k-mesh, light settings) to 63 s (48 atoms, 16 k-points, light settings) on 16 vCPUs (Intel Xeon), summing to 2.7 min.", "r²SCAN+rVV10 relaxation, 4 runs (spin-polarised): from 19 s (12 atoms, 90 k-points, 2 steps) to 52 s (24 atoms, 72 k-points, 2 steps) on 16 vCPUs (Intel Xeon), summing to 2.0 min.", "r²SCAN+rVV10 single point with band energies, 5 runs (24 atoms, spin-polarised): from 35 s (18 k-points, bands at 14 k-points) to 1.9 min (72 k-points, bands at 47 k-points) on 16 vCPUs (Intel Xeon), summing to 5.8 min.", "r²SCAN+rVV10+SOC single point with band energies (24 atoms, 18 k-points, bands at 14 k-points): 2.2 min on 16 vCPUs (Intel Xeon).", "Together these used 3.6 vCPU-hours."]}}